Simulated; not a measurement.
{"series": "exchange with a surface group, as the crystal changes (reaction: SiH₄(g) + H* → SiH₃* + H₂(g); face: (0001)-2×2 with N adatoms; cover of the other sites: H; at a surface N adatom)", "what_changes": "the crystal", "about": "These values are gathered from the members' own records, and the series may have further members that aren't given here. A pair of members is compared in the methods that have both. The methods disagree on it if two put it in opposite orders, each by more than any stated margin, and it's otherwise too close to tell if one is within that margin. Signs are counted likewise. A percentage is null where the mean size is within the margin. Agreement between methods doesn't show that they're right.", "quantities": [{"quantity": "the adsorption energy, in eV", "methods_and_checks": ["Plane-wave PAW DFT on slabs in the DFT code, with no zero-point terms. A learned potential proposed the structures, r²SCAN+rVV10 converged them, and any other method is a single point on those. This sort of step hasn't been checked against measurements. Where 17 of our saddles' energies from the gas were set against experiments, mostly for small molecules on silicon and metals, r²SCAN+rVV10 was off by 0.38 eV on average (70% of their mean size), and too low in 16. On the same structures the error was 0.30 eV (55%) in rev-vdW-DF2, 0.28 eV (51%) in RPBE. RPBE has no dispersion term, so can put a state that dispersion binds, as it does a large adsorbed molecule, far too high. The methods' agreement is therefore also counted without it."], "members": [{"member": "AlN", "note": "Its own record lists a doubt.", "r²SCAN+rVV10": -0.25, "HSE06-D3(BJ)": -0.35, "rev-vdW-DF2": -0.23, "RPBE": 0.11, "ωB97M-V": -0.3}, {"member": "GaN", "r²SCAN+rVV10": -0.25, "HSE06-D3(BJ)": -0.34, "rev-vdW-DF2": -0.21, "RPBE": 0.17, "ωB97M-V": -0.29}, {"member": "InN", "note": "Its own record lists a doubt. Its barrier is out of a deeper well, in which a bond has already changed.", "r²SCAN+rVV10": -0.33, "HSE06-D3(BJ)": -0.42, "rev-vdW-DF2": -0.24, "RPBE": 0.21}], "agreement": {"margin": 0.03, "all methods but RPBE": {"on_each_member's_sign": {"agree": 3, "disagree": 0}, "on_each_pair's_order": {"agree": 0, "disagree": 0, "too_close_to_tell": 3}}, "all methods": {"on_each_member's_sign": {"agree": 0, "disagree": 3}, "on_each_pair's_order": {"agree": 0, "disagree": 2, "too_close_to_tell": 1}}, "HSE06-D3(BJ) against r²SCAN+rVV10": {"on_each_member's_sign": {"agree": 3, "disagree": 0}, "on_each_pair's_order": {"agree": 2, "disagree": 0, "too_close_to_tell": 1}, "mean_difference": -0.0933, "mean_absolute_difference_as_percent_of_the_mean_size": 33.7, "mean_absolute_difference_in_changes_between_members_as_percent_of_their_mean_size": 12.5}, "rev-vdW-DF2 against r²SCAN+rVV10": {"on_each_member's_sign": {"agree": 3, "disagree": 0}, "on_each_pair's_order": {"agree": 0, "disagree": 0, "too_close_to_tell": 3}, "mean_difference": 0.05, "mean_absolute_difference_as_percent_of_the_mean_size": 18.1, "mean_absolute_difference_in_changes_between_members_as_percent_of_their_mean_size": 87.5}, "ωB97M-V against r²SCAN+rVV10": {"on_each_member's_sign": {"agree": 2, "disagree": 0}, "on_each_pair's_order": {"agree": 0, "disagree": 0, "too_close_to_tell": 1}, "mean_difference": -0.045, "mean_absolute_difference_as_percent_of_the_mean_size": 18.0, "mean_absolute_difference_in_changes_between_members_as_percent_of_their_mean_size": null}, "RPBE against r²SCAN+rVV10": {"on_each_member's_sign": {"agree": 0, "disagree": 3}, "on_each_pair's_order": {"agree": 0, "disagree": 2, "too_close_to_tell": 1}, "mean_difference": 0.44, "mean_absolute_difference_as_percent_of_the_mean_size": 159.0, "mean_absolute_difference_in_changes_between_members_as_percent_of_their_mean_size": 225.0}}}, {"quantity": "the reaction energy, in eV", "methods_and_checks": ["Plane-wave PAW DFT on slabs in the DFT code, with no zero-point terms. A learned potential proposed the structures, r²SCAN+rVV10 converged them, and any other method is a single point on those. This sort of step hasn't been checked against measurements. Where 17 of our saddles' energies from the gas were set against experiments, mostly for small molecules on silicon and metals, r²SCAN+rVV10 was off by 0.38 eV on average (70% of their mean size), and too low in 16. On the same structures the error was 0.30 eV (55%) in rev-vdW-DF2, 0.28 eV (51%) in RPBE. RPBE has no dispersion term, so can put a state that dispersion binds, as it does a large adsorbed molecule, far too high. The methods' agreement is therefore also counted without it."], "members": [{"member": "AlN", "note": "Its own record lists a doubt.", "r²SCAN+rVV10": -0.53, "HSE06-D3(BJ)": -0.59, "rev-vdW-DF2": -0.5, "RPBE": -0.21, "ωB97M-V": -0.54}, {"member": "GaN", "r²SCAN+rVV10": -0.5, "HSE06-D3(BJ)": -0.56, "rev-vdW-DF2": -0.49, "RPBE": -0.2, "ωB97M-V": -0.51}, {"member": "InN", "note": "Its own record lists a doubt. Its barrier is out of a deeper well, in which a bond has already changed.", "r²SCAN+rVV10": -0.55, "HSE06-D3(BJ)": -0.6, "rev-vdW-DF2": -0.51, "RPBE": -0.25}], "agreement": {"margin": 0.03, "all methods but RPBE": {"on_each_member's_sign": {"agree": 3, "disagree": 0}, "on_each_pair's_order": {"agree": 0, "disagree": 0, "too_close_to_tell": 3}}, "all methods": {"on_each_member's_sign": {"agree": 3, "disagree": 0}, "on_each_pair's_order": {"agree": 0, "disagree": 0, "too_close_to_tell": 3}}, "HSE06-D3(BJ) against r²SCAN+rVV10": {"on_each_member's_sign": {"agree": 3, "disagree": 0}, "on_each_pair's_order": {"agree": 1, "disagree": 0, "too_close_to_tell": 2}, "mean_difference": -0.0567, "mean_absolute_difference_as_percent_of_the_mean_size": 10.8, "mean_absolute_difference_in_changes_between_members_as_percent_of_their_mean_size": 20.0}, "rev-vdW-DF2 against r²SCAN+rVV10": {"on_each_member's_sign": {"agree": 3, "disagree": 0}, "on_each_pair's_order": {"agree": 0, "disagree": 0, "too_close_to_tell": 3}, "mean_difference": 0.0267, "mean_absolute_difference_as_percent_of_the_mean_size": 5.1, "mean_absolute_difference_in_changes_between_members_as_percent_of_their_mean_size": 60.0}, "ωB97M-V against r²SCAN+rVV10": {"on_each_member's_sign": {"agree": 2, "disagree": 0}, "on_each_pair's_order": {"agree": 0, "disagree": 0, "too_close_to_tell": 1}, "mean_difference": -0.01, "mean_absolute_difference_as_percent_of_the_mean_size": 1.9, "mean_absolute_difference_in_changes_between_members_as_percent_of_their_mean_size": 0.0}, "RPBE against r²SCAN+rVV10": {"on_each_member's_sign": {"agree": 3, "disagree": 0}, "on_each_pair's_order": {"agree": 1, "disagree": 0, "too_close_to_tell": 2}, "mean_difference": 0.307, "mean_absolute_difference_as_percent_of_the_mean_size": 58.2, "mean_absolute_difference_in_changes_between_members_as_percent_of_their_mean_size": 40.0}}}]}